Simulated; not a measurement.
{"formula": "Mg4AuIn3", "space_group": "P4/mmm", "property": "electric field gradients and quadrupole couplings", "method": {"name": "r²SCAN", "program": "dft", "known_error": "These runs use's own PAW data, which differ from the ground state's."}, "notes": ["The gradients are for atoms at rest. Vzz is the tensor's principal value of largest size. A coupling is the size of eQVzz/h, for the isotope's tabulated quadrupole moment Q (Stone, IAEA, INDC(NDS)-0833, 2021). A site's number counts its element's sites in the structure's order.", "Spin–orbit coupling is left out, which can move the gradients at and beside Au and In. In our tests it moved some heavy elements' by next to nothing, and Bi's in Bi₂Se₃ by over half."], "caution": "Some of these results are doubtful; see the notes after them.", "values": {"sites": {"Mg1": {"Vzz_1e21_V_per_m2": 0.4, "asymmetry": 0.0, "isotope": "25Mg", "quadrupole_coupling_size_MHz": 1.94, "highest_NQR_line_MHz": 0.581}, "Mg2": {"Vzz_1e21_V_per_m2": 0.23, "asymmetry": 0.0, "isotope": "25Mg", "quadrupole_coupling_size_MHz": 1.13, "highest_NQR_line_MHz": 0.338}, "Au": {"Vzz_1e21_V_per_m2": 8.36, "asymmetry": 0.0, "Vzz_axis": "along c", "isotope": "197Au", "quadrupole_coupling_size_MHz": 111, "highest_NQR_line_MHz": 55.3}, "In1": {"Vzz_1e21_V_per_m2": -3.02, "asymmetry": 0.0, "isotope": "115In", "quadrupole_coupling_size_MHz": 56.4, "highest_NQR_line_MHz": 9.4}, "In2": {"Vzz_1e21_V_per_m2": -2.83, "asymmetry": 0.0, "isotope": "115In", "quadrupole_coupling_size_MHz": 52.9, "highest_NQR_line_MHz": 8.82}}}, "structure": {"cell": {"a": 3.255, "c": 16.224}, "sites": [["Mg", "2g", 0, 0, 0.0992], ["Mg", "2g", 0, 0, 0.3664], ["Au", "1c", 0.5, 0.5, 0], ["In", "1d", 0.5, 0.5, 0.5], ["In", "2h", 0.5, 0.5, 0.2349]], "relaxed_in": "r²SCAN", "starting_structure": "a calculated one from the Alexandria database"}, "ground_state": {"method": "r²SCAN", "program": "dft", "energy_above_hull_meV_per_atom": 15, "magnetic_order": "none"}, "notes_on_the_results": {"notes": ["At Au, a coarser mesh of k-points changes the gradient by 6%.", "By Löwdin's projections in the DFT code, Au's d orbitals hold 9.82 electrons, and dxy + dx²−y² − (dxz + dyz)/2 − dz² is 0.00, with z along the axis of Vzz. These counts move charge from anions to cations, so they compare only between sites with like neighbours, and to about 0.03 electron. A positive imbalance makes Vzz more positive, but uneven p orbitals, which aren't counted, often outweigh it.", "The gradient at Au is less sure than the known error says. Those of linear gold(I) were 11 to 38% too small, and those of square-planar gold(III) up to 1.9 mm/s off, most of all where the measured one is near zero.", "At Mg1, Mg2, In1 and In2, a coarser mesh of k-points may change the gradient by up to a quarter, or by 0.04 × 10²¹ V/m² where it is small."]}, "run_times": {"this_property": ["r²SCAN single point with electric field gradients (8 atoms, 2,352 k-points): 95 s on 4 vCPUs (Intel Xeon).", "r²SCAN single point with electric field gradients on a coarser k-mesh as a check (8 atoms, 1,176 k-points): 42 s on 4 vCPUs (Intel Xeon).", "r²SCAN single point (8 atoms, 484 k-points): 13 s on 4 vCPUs (AMD EPYC).", "Together these used 10 vCPU-minutes."]}}